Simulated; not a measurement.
{"formula": "LiGaThCl6", "space_group": "P-31c", "property": "effective masses", "method": {"name": "r²SCAN+rVV10 without spin–orbit coupling or phonons, as the bare bands' conductivity masses, averaged over each edge's carriers at 300 K", "program": "The DFT code and BoltzTraP2 26.3.1"}, "notes": ["A carrier's mass is the harmonic mean over directions.", "The distance to the next band is the least at one k-point, among the states within 0.1 eV of the edge.", "A density-of-states mass gives the effective density of states at 300 K, and can lie under the conductivity mass where a band isn't parabolic.", "Values are capped at 50 mₑ. A heavier mass is only rough, and the interpolation's noise can make it far too light.", "In reality an actinide's 5f bands are much changed by spin–orbit coupling and by correlation, which are left out, so the figures for any edge that is made of them are only a rough guide.", "The remaining notes are on the crystal's structure and ground state.", "The gap of a halide in r²SCAN+rVV10 is typically 25 to 35% too narrow, by our tests.", "With spin–orbit coupling a gap in r²SCAN+rVV10 is usually too narrow, so it needn't be nearer the real one than the gap without."], "caution": "Some of these results are doubtful; see the notes after them.", "structure": {"cell": {"a": 6.768, "c": 12.692}, "sites": [["Li", "2c", "1/3", "2/3", 0.25], ["Ga", "2b", 0, 0, 0], ["Th", "2d", "2/3", "1/3", 0.25], ["Cl", "12i", 0.0132, 0.3681, 0.132]], "relaxed_in": "r²SCAN+rVV10", "starting_structure": "a calculated one from the Alexandria database"}, "values": {"electron_mass_mₑ": "over 50", "electron_masses_by_direction_mₑ": {"in the ab plane": "over 50", "along c": "over 50"}, "electron_density_of_states_mass_mₑ": 31, "effective_density_of_conduction_states_at_300_K_per_cm3": 4.2e+21, "conduction_bottom_at": "Γ", "distance_to_the_next_conduction_band_eV": 0.0, "hole_mass_mₑ": 0.98, "hole_masses_by_direction_mₑ": {"in the ab plane": 1.1, "along c": 0.77}, "hole_density_of_states_mass_mₑ": 0.93, "effective_density_of_valence_states_at_300_K_per_cm3": 2.3e+19, "valence_top_at": "Γ", "distance_to_the_next_valence_band_eV": 0.44}, "ground_state": {"method": "r²SCAN+rVV10", "program": "dft", "energy_above_hull_meV_per_atom": 96, "magnetic_order": "none"}, "notes_on_the_results": {"notes": ["Electrons, whose edge lies at Γ: 230 mₑ in the ab plane and 110 along c, with a harmonic mean of 170. Their density-of-states mass, with all bands and valleys, is 30.6 mₑ. At the edge's own wavevector, the next band lies 0.05 eV higher. Among the states within 0.1 eV of the edge, that vertical distance falls to zero.", "HSE06 puts the conduction bottom at M, so the electrons' masses may differ from these.", "The interpolation failed our checks on a uniform k-mesh of 144 points, so these masses are from one of 405, with any finer points near the band edges."], "on_the_method": {"known_error": "We have no test on bands as narrow as its electrons', whose masses depend strongly on the functional, and whose real carriers often hop as small polarons."}}, "run_times": {"this_property": ["r²SCAN+rVV10 single point with band energies, 12 runs (18 atoms, 32 k-points): from 8 s (bands at 12 k-points) to 43 s (bands at 320 k-points) on 16 vCPUs, summing to 5.1 min.", "BoltzTraP2, band interpolation and Boltzmann transport, 2 runs (18 atoms, 18 bands): 17 s (118 irreducible k-points) and 42 s (455 irreducible k-points) on 4 vCPUs (AMD EPYC).", "Together these used 85 vCPU-minutes."]}}